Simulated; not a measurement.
{"formula": "Ti12Al3Sb", "space_group": "Pmmm", "property": "relaxed structure and formation energy", "method": {"name": "r²SCAN", "program": "dft", "known_error": "On alloys and other crystals with few anions or none in our tests, it missed measured formation enthalpies by 0.05 eV per atom and volumes by 1.5% on average. Its competing phases and elements may have used any of our builds. Put on one zero, their energies agreed within 0.13 meV per atom in nine of ten, but about one magnetic run in fifty ended in another state."}, "notes": ["A learned potential took the relaxation's first steps, and DFT finished it. No distortion of lower symmetry was looked for, except any that an order of spins or orbitals brings, so the crystal may be unstable against one.", "The values with spin–orbit coupling rest on a further run, with no atom moved and the spins started along c. All the others leave it out.", "The hull is built from a list of measured and predicted phases of these elements, in the same method. Most of those were relaxed by a learned potential and then loosely by DFT, which in a few left the potential's cell as it was.", "In our tests the cohesive energies of 22 transition metals missed by 0.4 eV per atom on average, and a compound carries its elements' errors in proportion.", "The states at the Fermi level are averaged over about 0.1 eV.", "A label such as Ti1 counts that element's sites, in the structure's order.", "The formation energy is relative to ω-Ti (lower in r²SCAN than its usual form), fcc Al and rhombohedral Sb.", "Our list of phases has no other structure of this formula, so none was compared.", "r²SCAN can give a metal moments that are too large, or that the real one lacks, and can choose the wrong order."], "caution": "Some of these results are doubtful; see the notes after them.", "structure": {"cell": {"a": 5.184, "b": 5.183, "c": 10.332}, "sites": [["Ti", "2i", 0.2516, 0, 0], ["Ti", "2j", 0.2451, 0, 0.5], ["Ti", "2r", 0, 0.5, 0.125], ["Ti", "2r", 0, 0.5, 0.3719], ["Ti", "4v", 0.5, 0.2476, 0.2444], ["Al", "1f", 0.5, 0.5, 0], ["Al", "2q", 0, 0, 0.2511], ["Sb", "1h", 0.5, 0.5, 0.5]], "relaxed_in": "r²SCAN", "before_relaxation": {"source": "a calculated one from the Alexandria database", "space_group": "Pmmm", "cell": {"a": 5.135, "b": 5.14, "c": 10.284}, "sites": [["Ti", "2i", 0.2512, 0, 0], ["Ti", "2j", 0.2429, 0, 0.5], ["Ti", "2r", 0, 0.5, 0.1222], ["Ti", "2r", 0, 0.5, 0.3692], ["Ti", "4v", 0.5, 0.2475, 0.2458], ["Al", "1f", 0.5, 0.5, 0], ["Al", "2q", 0, 0, 0.2515], ["Sb", "1h", 0.5, 0.5, 0.5]]}}, "values": {"formation_energy_eV_per_atom": -0.284, "energy_above_hull_meV_per_atom": 49, "cohesive_energy_eV_per_atom": 4.63, "band_gap_eV": 0.0, "states_at_fermi_level_per_eV_per_atom": 0.95, "unenhanced_sommerfeld_coefficient_mJ_per_K2_per_mol_of_atoms": 2.23, "density_g_per_cm3": 4.65, "volume_Å3_per_atom": 17.35, "magnetic_order": "ferromagnetic", "kind_of_order_is_decided_in_this_method": false, "net_moment_μB_per_formula_unit": 13.47, "formation_energy_with_spin_orbit_eV_per_atom": -0.283, "band_gap_with_spin_orbit_eV": 0.0, "states_at_fermi_level_with_spin_orbit_per_eV_per_atom": 0.95, "dimensions_of_bonding": 3, "is_polar": false, "nearest_neighbours_Å": {"Ti–Ti": 2.54, "Ti–Al": 2.84, "Ti–Sb": 2.91}, "neighbours": {"Ti1 and Ti3": "10 Ti (2 at 2.55 to 2.61 and 8 at 3.11 to 3.18 Å) and 4 Al at 2.89 to 2.90 Å", "Ti2 and Ti4": "10 Ti (2 at 2.54 to 2.65 and 8 at 3.18 to 3.22 Å), 2 Al at 2.87 to 2.88 Å and 2 Sb at 2.91 Å", "Ti5": "10 Ti (2 at 2.57 to 2.62 and 8 at 3.11 to 3.22 Å), 3 Al (1 at 2.84 and 2 at 2.89 Å) and 1 Sb at 2.95 Å", "Al1 and Al2": "12 Ti at 2.84 to 2.90 Å [icosahedron]", "Sb": "12 Ti (8 at 2.91 and 4 at 2.95 Å) [icosahedron]"}, "lowest_mixture_of_other_formulas": [{"formula": "Ti3Al", "space_group": "P6_3/mmc", "share_of_atoms": 0.75, "formation_energy_eV_per_atom": -0.296, "structure_is_from": "the Materials Project"}, {"formula": "Ti3Sb", "space_group": "Pm-3n", "share_of_atoms": 0.25, "formation_energy_eV_per_atom": -0.444, "structure_is_from": "the Materials Project"}], "energy_above_that_mixture_meV_per_atom": 49}, "notes_on_the_results": {"notes": ["The magnetic order is undecided, since the lowest states are too close to rank with confidence."]}, "run_times": {"relaxation_and_ground_state": ["The learned potential PET-MAD, first guess at the structure, which DFT may not use (16 atoms): 14 s on 4 vCPUs (AMD EPYC).", "r²SCAN single point, 2 runs (16 atoms): 26 s (180 k-points, light settings) and 27 s (48 k-points, spin-polarised) on 4 vCPUs (Intel Xeon).", "r²SCAN single point, 54 runs (spin-polarised): from 7 s (16 atoms, 160 k-points, light settings) to 2.6 min (16 atoms, 320 k-points) on 16 vCPUs, summing to 33 min.", "r²SCAN relaxation, 6 runs (spin-polarised): from 20 s (16 atoms, 144 k-points, 6 steps) to 2.8 min (32 atoms, 72 k-points, 7 steps) on 16 vCPUs (AMD EPYC), summing to 6.1 min.", "r²SCAN single point, 5 runs (16 atoms, 180 k-points, spin-polarised, light settings): 2.2 to 5.4 min each on 16 vCPUs (AMD EPYC), summing to 17 min.", "r²SCAN single point with band energies, 2 runs (16 atoms, 300 k-points, bands at 170 k-points, spin-polarised): 24 to 49 s each on 16 vCPUs (AMD EPYC).", "r²SCAN single point with density of states, 2 runs (16 atoms, 64 k-points, 512-point k-mesh for the density of states, spin-polarised): 16 to 18 s each on 16 vCPUs (AMD EPYC).", "r²SCAN+SOC single point with density of states (16 atoms, 64 k-points, 512-point k-mesh for the density of states): 46 s on 16 vCPUs (AMD EPYC).", "Together these used 16 vCPU-hours."]}}